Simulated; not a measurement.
{"step": "SiH3F* → SiH3* + F*", "face": "TaSi₂(10-12)", "about": "Part of a network of reactions for the thermal atomic layer deposition of TaSi2 on itself. The slab was cut from the crystal at rev-vdW-DF2's lattice (a = 4.800, c = 6.586 Å), and is 7.6 Å thick, with its lowest 52% of atoms held and Si outermost. In rev-vdW-DF2 it had the lowest surface energy of 24 endings of 6 low-index faces that aren't polar, each in its smallest cell, at chemical potentials midway between those of the film's equilibria with its two neighbouring solids. In rev-vdW-DF2's tests of this slab with Cl, CO and an adatom, a finer k-mesh than the energies' moved an energy of adsorption by up to 0.009 eV (0.6%), a wider cell (where the site was the same) by 0.01 eV (0.7%), and more held layers by 0.06 eV (3.8%), where the percentages are of those energies' mean size.", "method": "Plane-wave PAW DFT in our DFT code. rev-vdW-DF2 made the structures and vibrations, from starts that learned potentials proposed, and r²SCAN+rVV10, optB88-vdW and RPBE are single points on those structures. optB88-vdW is close kin to rev-vdW-DF2, so their agreement shows little, and RPBE has no dispersion, so it binds large fragments too weakly. A star marks what is adsorbed. Each fragment is alone in its cell on a clean face, where a film that grows is crowded and rough. Energies are electronic, with no zero-point energy unless they say so. The slab is Ta27Si60, with its lowest 45 atoms held, in a cell of 1.53 nm² by 22.5 Å, with a dipole correction. Its k-mesh is 2×2 shifted for structures and 3×3 shifted for energies, which are extrapolated from a Gaussian smearing of 0.2 eV. Each energy had a search for lower electronic states. rev-vdW-DF2's also tested for a magnet, and the other methods have spin only where it found one. Wavenumbers are with the slab held still, so by the reduced mass the stretch of a bond to one of its atoms is too low, by up to about half where that atom is much the lighter. Reactants and products are each at their lowest found, and apart, from runs that aren't among those timed here. For a metal complex that any cycle doses, a whole silane, H2, O2, O3 and N2O, that is only among the forms in which it lands from the gas. Free molecules and solids were relaxed in rev-vdW-DF2 too, in cells and meshes of their own, and each method has one cutoff for them and the slab. Atoms count as bonded within 1.22 times the sum of their covalent radii plus 0.1 Å, and hollows of different stacking aren't told apart.", "search": "The learned potential PET-MAD began 18 scans and 40 guesses with the bonds half made, and refined the lowest, which it also tried at 24 other places. Another learned potential climbed from 32 copies of the lowest tops. DFT tried 2 of the lowest paths, and a lower one may exist. Moves between sites and conformers are taken to be faster than the step. One calculator jumped between all these structures, which is the likely cause of any warning on its trajectory's energy.", "known_errors": ["Against 15 barriers of small molecules on Ru, Rh, Ir and NiAl, derived from measurements (three are those of functionals that match molecular beams, one of them RPBE), the mean absolute error was 0.41 eV (46% of the mean size) in rev-vdW-DF2, 0.50 (55%) in r²SCAN+rVV10, 0.35 (39%) in optB88-vdW and 0.16 (18%) in RPBE. On average rev-vdW-DF2 put the 7 from the gas 0.56 eV (77%) too low, the 5 splittings on the surface 0.29 eV (31%) too low and the 3 recombinations 0.28 eV (22%) too high. In rev-vdW-DF2, 29 differences between them of over 0.2 eV (0.87 on average) were 58% off, and 86% had the right sign. So rev-vdW-DF2 missed our pass mark (0.2 eV and 25%, with differences under 50% off and 85% right in sign). RPBE met it. Trends between faces are barely tested. No measured case had a halogen, a precursor or a large ligand, or was on Mo or a silicide.", "A random 162 steps were searched again on PET-MAD alone, about three times as hard and from another seed. In rev-vdW-DF2 its top was over 0.1 eV lower (about 14% of a typical barrier) in 24, and that much higher in 11. Only 10 of the lower ones were converged saddles that lead to the products, and those were at most 0.5 eV lower.", "As a test of the program alone, VASP made r²SCAN+rVV10 single points on the same structures for 1099 steps of smaller fragments without spin. Its barriers differed from our DFT code's by a mean 0.004 eV (0.6% of their mean size), and by at most 0.03."], "outcome": "The top is a saddle that was converged on DFT's forces, with a negative curvature along its mode. DFT relaxations from its two sides gave the structures before and after it. Those could stop at 0.05 eV/Å, so either may be a shelf and no true minimum.", "top_above_the_reactants_eV": {"rev-vdW-DF2": 0.49, "r²SCAN+rVV10": 0.55, "optB88-vdW": 0.54, "RPBE": 0.53, "range": "0.06 eV, 11% of their mean size (0.06 eV without RPBE)"}, "top_above_the_free_molecule_eV": {"rev-vdW-DF2": -0.49, "r²SCAN+rVV10": -0.56, "optB88-vdW": -0.28, "RPBE": 0.2, "range": "0.76 eV, 199% of their mean size (0.28 eV without RPBE)", "signs": "differ, but only by RPBE's"}, "reaction_energy_eV": {"rev-vdW-DF2": -0.01, "r²SCAN+rVV10": 0.03, "optB88-vdW": -0.13, "RPBE": -0.09, "range": "0.16 eV, of values near zero (0.16 eV without RPBE)", "signs": "too near zero to tell"}, "rates": {"about": "By transition-state theory, at kT/h over the highest in free energy of the top and the two sides, with no tunnelling, diffusion or count of equivalent paths. Where two fragments meet, a constant is per site, and is to be multiplied by both coverages. The adsorbate's atoms vibrate harmonically on a rigid slab, with imaginary modes and those under 50 cm⁻¹ raised to that, which understates the entropy of what is loosely bound.", "°C": [200, 300, 400], "forward": {"rev-vdW-DF2_zero_point_change_to_the_top_eV": -0.04, "rev-vdW-DF2_prefactor_over_the_top_at_300_°C_per_s": "2.8e+12", "log10_rate_constant_per_s": {"rev-vdW-DF2": [7.6, 8.4, 9.1], "r²SCAN+rVV10": [7.0, 8.0, 8.7], "optB88-vdW": [7.0, 8.0, 8.7], "RPBE": [7.2, 8.2, 8.8], "range": [0.6, 0.4, 0.4], "range_without_RPBE": [0.6, 0.4, 0.4]}}, "backward": {"rev-vdW-DF2_zero_point_change_to_the_top_eV": -0.02, "rev-vdW-DF2_prefactor_over_the_top_at_300_°C_per_s": "1.3e+12", "log10_rate_constant_per_s": {"rev-vdW-DF2": [7.0, 7.9, 8.5], "r²SCAN+rVV10": [6.9, 7.8, 8.4], "optB88-vdW": [5.3, 6.4, 7.3], "RPBE": [5.8, 6.9, 7.7], "range": [1.7, 1.5, 1.2], "range_without_RPBE": [1.7, 1.5, 1.2]}}, "from_the_gas": {"about": "Of an ideal gas that is trapped at every collision, and then either leaves or takes this step, on 15 sites a nm².", "collisions_per_site_and_s_at_10_Pa": [11000.0, 10000.0, 9600.0], "log10_chance_per_collision": {"rev-vdW-DF2": [-0.1, -0.3, -0.7], "r²SCAN+rVV10": [0.0, -0.1, -0.3], "optB88-vdW": [-1.4, -1.8, -2.1], "RPBE": [-6.5, -6.1, -5.8], "range": [6.5, 6.0, 5.5], "range_without_RPBE": [1.4, 1.7, 1.8]}}}, "in_rev-vdW-DF2": {"apart": {"SiH3F*": "Si to 1 Si and 2 Ta; H to 1 Ta (×2)", "F*": "F to 1 Si", "SiH3*": "Si to 1 Si and 1 Ta; H to 1 Ta"}, "along_the_path": {"before": {"eV_against_the_top_on_the_structures_mesh": -0.39, "parting_F1–Si2_Å": 1.64, "bonded": "Si to 1 Si and 2 Ta; H to 1 Ta (×2)"}, "top": {"eV_against_the_top_on_the_structures_mesh": 0.0, "parting_F1–Si2_Å": 2.09, "bonded": "F to 1 Si; Si to 1 Si and 2 Ta; H to 1 Ta (×2)"}, "after": {"eV_against_the_top_on_the_structures_mesh": -0.36, "parting_F1–Si2_Å": 3.25, "bonded": "F to 1 Si; Si to 2 Si and 2 Ta; H to 1 Ta (×2)"}}, "at_the_top": {"bonds_to_the_slab_Å": {"F1–Si(s)": [1.78], "Si2–Ta(s)": [2.57, 2.58], "Si2–Si(s)": [2.66], "H3–Ta(s)": [1.89], "H4–Ta(s)": [1.89]}, "own_bonds_Å": {"F1–Si2": 2.09, "Si2–H3": 1.74, "Si2–H4": 1.72, "Si2–H5": 1.48}, "bader_charge_e": -1.07, "bader_charges_e": {"F1": -0.89, "Si2": 1.49, "H3": -0.52, "H4": -0.54, "H5": -0.61}, "work_function_eV": {"clean": 4.94, "with_it": 4.79}, "d_band_centre_of_the_bonded_atoms_when_clean_eV": 0.62, "largest_move_of_a_slab_atom_Å": 0.17, "wavenumbers_cm-1": "168i 146 169 200 331 420 593 615 663 687 954 1101 1491 1504 2189", "structure_Å": "F1 0.00 0.00 1.75; Si2 -1.70 -1.01 1.07; H3 -2.12 0.64 0.75; H4 -0.49 -2.23 1.18; H5 -2.27 -1.12 2.44; Si(s) 0.56 -0.02 0.06; Ta(s) -1.91 0.35 -1.11; Ta(s) -0.55 -2.49 -0.69"}}, "run_times": ["a search for a fragment's poses with the learned potential PET-MAD (92 atoms): 232 s on 16 vCPUs (AMD EPYC).", "a search for a step's saddles with the learned potential PET-MAD (92 atoms): 487 s on 16 vCPUs (AMD EPYC).", "rev-vdW-DF2 search for a saddle and its ends in our DFT code, with the learned potential PET-MAD choosing the steps, 2 runs (92 atoms): 367 to 511 s each on 16 vCPUs (AMD EPYC).", "rev-vdW-DF2 relaxation of a slab in our DFT code (87 atoms): 36 s on 16 vCPUs (AMD EPYC).", "rev-vdW-DF2 single point on a slab in our DFT code, with a search for lower electronic states, 3 runs (87 to 92 atoms): 24 to 279 s each on 16 vCPUs (AMD EPYC).", "r²SCAN+rVV10 single point on a slab in our DFT code, with a search for lower electronic states, 2 runs (87 to 92 atoms): 109 to 161 s each on 16 vCPUs (AMD EPYC).", "optB88-vdW single point on a slab in our DFT code, with a search for lower electronic states, 2 runs (87 to 92 atoms): 45 to 52 s each on 16 vCPUs (AMD EPYC).", "RPBE single point on a slab in our DFT code, with a search for lower electronic states, 2 runs (87 to 92 atoms): 39 to 42 s each on 16 vCPUs (AMD EPYC).", "searches for saddles and their ends with a learned potential, and not DFT (92 atoms): 16 s on one shared H100.", "rev-vdW-DF2 force constants of an adsorbate by finite differences in our DFT code (92 atoms): 406 s on 16 vCPUs (AMD EPYC)."]}